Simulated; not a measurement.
{"formula": "Ni2CrSe4", "space_group": "Imma", "property": "magnetic ground state among collinear orders", "method": {"name": "r²SCAN", "program": "dft", "known_error": "On metals of V to Ni other than oxides and halides in our tests, it told rightly whether a magnet has a net moment or is an antiferromagnet in 82 of 96, made strong magnets' net moments 14% too large on average, and gave moments to 13 of 22 that have no magnetic order. Its competing phases and elements may have used any of our builds. Put on one zero, their energies agreed within 0.13 meV per atom in nine of ten, but about one magnetic run in fifty ended in another state."}, "notes": ["The moments are spins alone, and a site's is that within a sphere whose radius is about 0.4 of its atom's shortest bond.", "A label such as Ni1 counts that element's sites, in the structure's order.", "The polarisation is averaged over about 0.1 eV.", "Moments that are too large can reverse the polarisation's sign, as they do in iron.", "In our tests r²SCAN made most magnetic metals' net moments too large, a few by over half. A weak moment can be several times too large, and even a large one may not be real.", "Without a U, r²SCAN can turn an insulating sulfide or selenide with moments into a metal, as r²SCAN did GaV₄S₈ in our tests, though most such metals had no gap in HSE06 either."], "caution": "Some of these results are doubtful; see the notes after them.", "structure": {"cell": {"a": 7.116, "b": 7.243, "c": 10.166}, "sites": [["Ni", "4a", 0, 0, 0], ["Ni", "4e", 0, 0.25, 0.6256], ["Cr", "4c", 0.25, 0.25, 0.25], ["Se", "8h", 0, 0.0098, 0.2405], ["Se", "8i", 0.2347, 0.25, 0.0041]], "relaxed_in": "r²SCAN", "starting_structure": "a calculated one from the Alexandria database"}, "values": {"magnetic_order": "ferrimagnetic", "kind_of_order_is_decided_in_this_method": true, "net_moment_μB_per_formula_unit": 2.35, "magnetisation_T": 0.21, "site_moments_μB": {"Ni1": 0.71, "Ni2": -0.86, "Cr": 2.75, "Se1": -0.1, "Se2": -0.07}, "spin_polarisation_at_fermi_level_percent": 56, "list_of_orders": [{"order": "parallel spins on Ni1 and Cr with Ni2 opposed", "energy_meV_per_magnetic_atom": 0}, {"order": "spins opposed in none of the Cr–Cr pairs at 3.56 Å, half of the Cr–Ni1 pairs at 3.59 Å, none of the Ni1–Ni1 pairs at 6.20 Å and all of the Cr–Cr pairs at 6.24 Å", "energy_meV_per_magnetic_atom": 17.3}, {"order": "spins opposed in all of the Cr–Cr pairs at 3.56 Å, half of the Cr–Ni1 pairs at 3.59 Å, none of the Ni1–Ni1 pairs at 6.20 Å and none of the Cr–Cr pairs at 6.24 Å", "energy_meV_per_magnetic_atom": 18.3}]}, "ground_state": {"method": "r²SCAN", "program": "dft", "energy_above_hull_meV_per_atom": 23}, "notes_on_the_results": {"notes": ["By their coarse meshes of k-points, the list's energies can be several meV off.", "Spins are parallel out to 3.62 Å, and opposed in all of the Ni1–Ni2 pairs at 4.19 Å and in all of the Cr–Ni2 pairs at 4.21 Å.", "This is the lowest state found from 32 collinear starts. The list's distances and energies, per Ni or Cr atom, are from rougher runs with fewer k-points, on the structure relaxed from parallel spins. With the two compared states relaxed and with the full k-points, the best other state whose large spins aren't parallel (spins opposed in all of the Cr–Cr pairs at 3.56 Å, half of Cr–Ni1 at 3.59 Å, none of Ni1–Ni1 at 6.20 Å and none of Cr–Cr at 6.24 Å) lies 18.0 meV per Ni or Cr atom higher. The list leaves out further states, from +19.4 up."]}}